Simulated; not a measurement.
{"material": "amorphous Co₆₈Si₂₀B₁₂", "nominal_atomic_percent": {"B": 12.0, "Co": 68.0, "Si": 20.0}, "how_its_cells_were_made": "The learned potential PET-OMat-S 1.0 cooled 4 melts of about 100 atoms (starting temperature 2200 to 2600 K) at 61 to 73 K/ps, with its pressure corrected to DFT's, to 45% of their starting temperature, and then to 300 K in a few ps. VASP, in r²SCAN at one k-point, with collinear spin from a ferromagnetic start, then relaxed each glass's atoms and volume at 0 K. So fast a quench leaves more disorder than a real glass has, and the composition may really crystallise or unmix.", "cell": "Number 3 of 4. One cell's values scatter about the glass's.", "atoms_in_the_cell": {"B": 12, "Co": 68, "Si": 20}, "structure": {"method": "A learned potential's quench, relaxed in r²SCAN by VASP.", "cubic_cell_side_angstrom": 10.074, "positions_angstrom": {"B": [[5.49, 7.6, 9.64], [8.98, 1.0, 6.3], [9.4, 2.54, 7.87], [6.2, 0.24, 7.59], [7.32, 7.22, 6.54], [4.19, 0.04, 0.22], [1.04, 5.04, 7.92], [2.9, 0.52, 7.54], [4.16, 7.43, 6.4], [7.48, 8.05, 5.02], [1.51, 8.08, 4.9], [7.79, 3.9, 4.16]], "Co": [[0.38, 2.37, 6.04], [0.87, 6.83, 8.96], [5.99, 9.23, 0.79], [2.4, 1.38, 5.73], [0.87, 4.65, 0.14], [5.83, 1.11, 9.34], [4.89, 1.42, 1.49], [9.49, 9.17, 9.16], [2.08, 9.3, 8.98], [0.49, 9.94, 5.42], [0.83, 6.17, 4.03], [2.43, 7.75, 2.45], [8.14, 3.02, 6.32], [5.16, 0.71, 3.88], [8.52, 8.63, 1.43], [8.51, 9.45, 3.98], [1.97, 4.1, 6.18], [8.65, 2.89, 2.37], [5.88, 2.36, 7.23], [8.48, 4.71, 0.73], [2.66, 9.68, 4.05], [6.16, 4.4, 5.37], [1.71, 6.56, 6.53], [5.26, 4.53, 7.92], [6.76, 5.51, 3.15], [3.23, 7.07, 4.56], [8.16, 5.81, 5.07], [6.98, 2.51, 0.84], [9.26, 4.51, 8.42], [2.38, 0.18, 1.5], [3.29, 7.21, 8.29], [8.53, 9.1, 6.79], [7.26, 3.34, 8.85], [4.08, 2.97, 4.94], [9.31, 2.46, 9.95], [8.97, 6.78, 7.53], [8.0, 1.07, 8.11], [1.33, 2.71, 2.02], [7.03, 5.8, 9.2], [4.65, 6.77, 2.42], [4.0, 3.7, 2.16], [9.64, 7.67, 5.3], [1.26, 3.0, 8.38], [7.16, 0.72, 2.51], [0.24, 6.7, 1.54], [2.92, 4.86, 8.54], [6.14, 3.14, 2.97], [6.47, 8.33, 3.11], [5.77, 6.81, 5.04], [4.59, 0.65, 6.29], [0.48, 8.79, 3.12], [3.26, 1.41, 9.26], [7.18, 8.51, 8.82], [5.55, 6.8, 7.73], [4.85, 3.26, 9.76], [7.08, 0.5, 5.76], [3.74, 8.2, 0.42], [3.94, 5.37, 6.24], [4.55, 9.27, 8.4], [2.4, 5.32, 2.35], [9.84, 3.81, 4.36], [6.02, 8.69, 6.54], [4.61, 5.84, 10.04], [2.78, 8.91, 6.44], [9.69, 0.74, 1.79], [8.69, 1.65, 4.3], [6.77, 6.92, 1.15], [0.43, 0.74, 7.75]], "Si": [[3.53, 2.79, 7.38], [3.27, 1.68, 3.11], [6.33, 2.28, 4.95], [8.85, 6.92, 9.91], [7.89, 0.45, 0.24], [4.46, 5.08, 3.97], [0.67, 8.46, 7.29], [7.37, 5.09, 7.1], [2.42, 6.4, 0.4], [4.68, 8.81, 4.78], [8.62, 7.07, 3.15], [0.1, 4.65, 2.33], [2.68, 3.34, 0.26], [6.11, 4.62, 1.11], [4.33, 9.26, 2.36], [0.84, 8.72, 0.8], [0.85, 1.19, 3.65], [2.11, 3.71, 3.96], [9.98, 5.14, 6.16], [1.11, 1.2, 10.01]]}}, "density": {"method": "The volume that VASP's r²SCAN gave after the learned potential's quench.", "known_error": "Against 31 measured amorphous metals it was 3% high on average, and its root-mean-square error in a change was 9%.", "g_per_cm3": 7.63}}